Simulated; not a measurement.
{"series": "The resistivity of foreign atoms on the Li site of LiAl", "what_changes": "the foreign element", "about": "These values are gathered from the members' own records, and the series may have further members that aren't given here. A pair of members is compared in the methods that have both. The methods disagree on it if two put it in opposite orders, each by more than any stated margin, and it's otherwise too close to tell if one is within that margin. Signs are counted likewise. A percentage is null where the mean size is within the margin. Agreement between methods doesn't show that they're right.", "quantities": [{"quantity": "the added resistivity in the dilute limit, in µΩ·cm per at.%, as a mean over directions", "methods_and_checks": ["The cold residual resistivity of a lone relaxed defect, by plane-wave PAW DFT, with no spin–orbit coupling. This method passed its lab check on elemental metals. The main method differed from the measured residual resistivities of 67 solutes and vacancies, in 12 elemental metals, by 30% on average, where our limit for passing is 35%. The 6 vacancies were off by a factor of 1.6 on average (5 too high), and the 12 solutes in cobalt by a factor of 1.6 on average (11 too low). The worst was a magnetic solute, too low by a factor of 4.9 in r²SCAN, but within a quarter in three other functionals. The main method differed from 6 less certain values, among them Ru's only two, by a factor of 2.3 on average. We found no measurement for Rh, Ir or a compound."], "members": [{"member": "C beside a vacancy on the Li site", "note": "In r²SCAN it's only metastable, since the same atoms are 0.23 eV lower as a pair: C in a hole 3.4 Å from a vacancy on the Li site. Another form lies within 0.04 eV, and may be the real one.", "r²SCAN": 193.0, "PBEsol": 115.0, "RPBE": 118.0, "LAK": 297.0}, {"member": "N beside a vacancy on the Li site", "note": "In r²SCAN it's only metastable, since the same atoms are 0.54 eV lower as a pair: N in a hole 2.8 Å from a vacancy on the Li site.", "r²SCAN": 212.0, "PBEsol": 125.0, "RPBE": 127.0, "LAK": 322.0}, {"member": "O begun on the Li site, with a host atom displaced", "note": "A host atom has moved 2.32 Å from its site, so the name says only how the defect began, and the method is less reliable for it.", "r²SCAN": 117.0, "PBEsol": 78.0, "RPBE": 75.4, "LAK": 164.0}, {"member": "Cl", "note": "The small cell's value is 73% higher, so the large one's may not have converged. In r²SCAN, PBEsol, RPBE and LAK the program warns that the defect's disturbance fills the supercell.", "r²SCAN": 14.1, "PBEsol": 9.3, "RPBE": 8.9, "LAK": 30.0}], "agreement": {"margin": 0.1, "all methods": {"on_each_member's_sign": {"agree": 4, "disagree": 0}, "on_each_pair's_order": {"agree": 6, "disagree": 0}}, "PBEsol against r²SCAN": {"on_each_member's_sign": {"agree": 4, "disagree": 0}, "on_each_pair's_order": {"agree": 6, "disagree": 0}, "mean_difference": -52.2, "mean_absolute_difference_as_percent_of_the_mean_size": 38.9, "mean_absolute_difference_in_changes_between_members_as_percent_of_their_mean_size": 42.6}, "RPBE against r²SCAN": {"on_each_member's_sign": {"agree": 4, "disagree": 0}, "on_each_pair's_order": {"agree": 6, "disagree": 0}, "mean_difference": -51.7, "mean_absolute_difference_as_percent_of_the_mean_size": 38.6, "mean_absolute_difference_in_changes_between_members_as_percent_of_their_mean_size": 40.7}, "LAK against r²SCAN": {"on_each_member's_sign": {"agree": 4, "disagree": 0}, "on_each_pair's_order": {"agree": 6, "disagree": 0}, "mean_difference": 69.2, "mean_absolute_difference_as_percent_of_the_mean_size": 51.7, "mean_absolute_difference_in_changes_between_members_as_percent_of_their_mean_size": 50.7}}}]}